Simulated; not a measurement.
{"formula": "Sr3MgCu3", "space_group": "Cmcm", "property": "orbital make-up of the electronic states", "method": {"name": "r²SCAN, with Löwdin's projections of the states", "program": "our DFT code", "known_error": "In our tests on 61 crystals, our DFT code and VASP agreed within 0.05 eV on a centre and 1 point on a share nine times in ten, but another choice of orbitals often changes a share by 10 to 60% of itself, and typically moves a centre by 0.1 eV, or by 0.3 for an early metal's d and 0.7 for a metal's p."}, "notes": ["Our DFT code projects the states on free atoms' orbitals, made orthogonal by Löwdin's method, and our own script averages over energy, so counts and shares are approximate.", "A shell's centre is the mean energy of the middle 80% of its filled states, over all its element's atoms, and its marks are the means around their 10% and 90% points. Its count includes its share of the bonds, so a formally empty shell has one too.", "Energies are from the Fermi level, and states are counted down to −12 eV. A shell may have gaps between its marks, so its centre is a mean and needn't be a level. Weight in a distant band can pull a mark far out, and the centre too.", "Densities of states are of both spins, and are converged to about 5%, except beside narrow peaks and in dips. Those at the Fermi level are averaged over about 0.1 eV, so beside a steep edge they take in its tail.", "The empty d shell of Sr is projected on for the shares, and not for the counts.", "The d shell of Sr is wide enough to take in part of the neighbours' states, so its weight at the Fermi level can be too high."], "caution": "Some of these results are doubtful; see the notes after them.", "structure": {"cell": {"a": 4.417, "b": 11.558, "c": 14.812}, "sites": [["Sr", "4c", 0, 0.006, 0.25], ["Sr", "8f", 0, 0.2883, 0.1056], ["Mg", "4a", 0, 0, 0], ["Cu", "4c", 0, 0.6909, 0.25], ["Cu", "8f", 0, 0.4172, 0.6003]], "relaxed_in": "r²SCAN", "starting_structure": "a calculated one from the Alexandria database"}, "values": {"filled_shells": {"Cu 3d": {"electrons_per_atom": 9.9, "centre_eV": -2.88, "lower_mark_eV": -3.3, "upper_mark_eV": -2.4}}, "states_at_the_fermi_level_per_eV_per_atom": 0.46, "mean_states_per_eV_per_atom_in_ranges_from_the_fermi_level": {"−1.5 to 0 eV": 0.43, "−0.3 to 0 eV": 0.51, "0 to 0.3 eV": 0.64, "0 to 1.5 eV": 0.8}, "shares_at_the_fermi_level_percent": {"Sr 4d": 54, "Cu 3d": 5, "the rest": 42}, "states_at_the_fermi_level_per_eV_per_atom_of_its_element": {"Sr 4d": 0.58, "Cu 3d": 0.051}}, "ground_state": {"method": "r²SCAN", "program": "our DFT code", "energy_above_hull_meV_per_atom": 66, "magnetic_order": "none"}, "notes_on_the_results": {"notes": ["Within 1.5 eV of the Fermi level the density of states, per eV and atom and averaged over about 0.1 eV, is highest (1.01) at +1.00 eV. Within 1.5 eV of the Fermi level it is lowest (0.35) at −1.05 eV.", "The rest of the states lies in shells that aren't named, such as most elements' outer s, or in no orbital, as between the atoms. At the Fermi level it is so large that the named shells are a poor description. Most metals' empty p shells aren't projected on, so their neighbours' counts and shares take in part of that weight."]}, "run_times": {"this_property": ["Our DFT code, r²SCAN single point with density of states, 2 runs (14 atoms, 243 k-points, 1,280-point k-mesh for the density of states): 65 to 76 s each on 16 vCPUs (AMD EPYC).", "Of these, the runs added for the analysis of the shells (methods run: r²SCAN) used 17 vCPU-minutes.", "Of these, the runs added for the analysis of the Fermi level (methods run: r²SCAN) used 20 vCPU-minutes.", "A calculation may also rest on runs that weren't added for it."]}}